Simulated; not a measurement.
{"formula": "RaSrCuO3", "space_group": "C2/m", "property": "altermagnetism and spin splitting", "method": {"name": "r²SCAN+U (U = 3 eV on Cu)", "program": "dft", "known_error": "Its classing of a given order agreed with a second analysis for all 137 antiferromagnets in our tests, so it is as sure as the calculated order and structure."}, "notes": ["The values leave out spin–orbit coupling.", "The remaining notes are on the crystal's structure and ground state.", "Nearly all the compounds of Ra from which the hull is built are copies of like elements' compounds, so a missing competing phase is likelier than usual.", "In our tests on ten oxides and oxychlorides of divalent Cu, the gap in r²SCAN with a U missed measured ones by 0.4 eV on average, and was from 1.0 too narrow to 0.4 too wide.", "r²SCAN+U can choose the wrong magnetic order, or give one to a crystal that really has none."], "structure": {"cell": {"a": 13.507, "b": 4.032, "c": 7.502, "beta": 105.73}, "sites": [["Ra", "4i", 0.1449, 0, 0.0767], ["Sr", "4i", 0.1464, 0, 0.5692], ["Cu", "4i", 0.5012, 0, 0.2776], ["O", "4i", -0.0005, 0, 0.7232], ["O", "4i", 0.3516, 0, 0.1986], ["O", "4i", 0.3475, 0, 0.6559]], "relaxed_in": "r²SCAN+U (U = 3 eV on Cu)", "starting_structure": "a guess, made by putting other elements into another crystal's structure, with its cell estimated from like compounds, by learned potentials and a fit to DFT's volumes"}, "values": {"is_altermagnet": false, "largest_spin_moment_within_a_sphere_μB": 0.51}, "ground_state": {"method": "r²SCAN+U", "program": "dft", "energy_above_hull_meV_per_atom": 15, "magnetic_order": "antiferromagnetic"}, "notes_on_the_results": {"notes": ["In the calculated order, spins are opposed in all of the Cu–Cu pairs at 3.35 Å and in all at 4.03 Å. The real crystal's pattern can be another.", "It isn't an altermagnet, since a translation takes one spin's atoms to the other's, which makes the two spins' bands the same at every k-point. None of the orders that were searched is one."]}}